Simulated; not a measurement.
{"formula": "BaAl4Se7", "space_group": "Pc", "property": "relaxed structure and ground state", "method": {"name": "LAK", "program": "VASP 6.6.1", "in_general": "The crystal is relaxed with density functional theory in VASP, a plane-wave PAW code, using LAK, a meta-GGA functional, with spin. DFT starts from a learned potential's guess (PET-MAD or PET-OMat) where that lies near the starting structure, and from the starting structure too where the guess goes far. A few collinear magnetic orders are tried wherever a moment survives, and the relaxation keeps the starting symmetry unless such an order lowers it. All this is at 0 K, for perfectly ordered crystals, without zero-point energy, spin–orbit coupling, a Hubbard U or long-range dispersion forces. VASP gives the energies, forces and stresses, and our own optimiser moves the atoms and the cell, with the stress corrected for the finite cutoff."}, "values": {"volume_Å3_per_atom": 27.59, "density_g_per_cm3": 4.0, "formation_energy_eV_per_atom": -1.237, "band_gap_eV": 3.18, "least_direct_gap_eV": 3.18, "magnetic_order": "none"}, "structure": {"cell": {"a": 7.757, "b": 6.641, "c": 14.988, "beta": 120.94}, "sites": [["Ba", "2a", 0, 0.1328, 0], ["Al", "2a", 0.0714, 0.354, 0.3168], ["Al", "2a", 0.3278, 0.1289, 0.8209], ["Al", "2a", 0.5521, 0.3461, 0.3014], ["Al", "2a", 0.563, 0.4808, 0.042], ["Se", "2a", 0.0078, 0.0087, 0.2727], ["Se", "2a", 0.2359, 0.4099, 0.4977], ["Se", "2a", 0.2387, 0.4693, 0.7398], ["Se", "2a", 0.4606, 0.0226, 0.2247], ["Se", "2a", 0.56, 0.1339, 0.0026], ["Se", "2a", 0.7416, 0.4789, 0.7344], ["Se", "2a", 0.7676, 0.3603, 0.4847]], "relaxed_in": "LAK", "starting_structure": "a measured one from the Crystallography Open Database", "before_relaxation": {"space_group": "Pc", "cell": {"a": 7.556, "b": 6.452, "c": 14.574, "beta": 121.23}, "sites": [["Ba", "2a", 0, 0.1407, 0], ["Al", "2a", 0.0733, 0.3463, 0.3164], ["Al", "2a", 0.3305, 0.1349, 0.8208], ["Al", "2a", 0.5577, 0.3379, 0.304], ["Al", "2a", 0.5623, 0.4901, 0.0431], ["Se", "2a", 0.0007, 0.0005, 0.2641], ["Se", "2a", 0.236, 0.3924, 0.5004], ["Se", "2a", 0.2373, 0.4784, 0.7371], ["Se", "2a", 0.472, 0.0114, 0.2268], ["Se", "2a", 0.5533, 0.1367, 0.0043], ["Se", "2a", 0.7458, 0.474, 0.7389], ["Se", "2a", 0.775, 0.353, 0.4914]]}}, "measured": ["Measured at 93 K: a = 7.556 Å, b = 6.452 Å, c = 14.574 Å and β = 121.23° (Mei et al., Dalton Transactions, 2011; COD 7015593). The relaxed volume is 9.0% larger. In the measured cell, the relaxed fractional coordinates put every atom within 0.13 Å of its measured place."], "notes_on_the_results": {"notes": ["Relaxed BaAl₄Se₇: space group Pc, 24 atoms in the primitive cell, 27.59 Å³ per atom, 4.00 g/cm³", "Neighbours: Ba has 12 Se at 3.43 to 4.32 Å [BaSe₁₂ anticuboctahedron; 1 more Se at 5.05 Å]. Al1, Al2, Al3 and Al4 have 4 Se at 2.36 to 2.49 Å [AlSe₄ tetrahedron, angles 100 to 125°]. Se1, Se2 and Se4 have 2 Al at 2.36 to 2.38 Å (102 to 105° apart) and 2 Ba (1 at 3.50 to 3.56 and 1 at 4.05 to 4.22 Å). Se3 and Se6 have 3 Al at 2.43 to 2.49 Å and 1 Ba at 4.06 to 4.12 Å. Se5 has 2 Al at 2.37 and 2.38 Å (102° apart) and 1 Ba at 3.43 Å. Se7 has 2 Al at 2.37 and 2.40 Å (103° apart) and 2 Ba at 3.69 and 3.77 Å. The shortest Al–Al distance is 3.68 Å.", "Formation energy: −1.237 eV per atom, from bcc Ba (space group Im-3m), fcc Al (space group Fm-3m) and trigonal Se (space group P3_121).", "Magnetism: no moments survive from a start with parallel spins.", "Band gap (LAK): 3.18 eV, direct, at the zone-boundary point k = (0, 0.5, 0). Here k is in the reciprocal axes of the conventional cell."]}, "run_times": {"this_calculation": ["The learned potential PET-MAD, first guess at the structure, which DFT may not use (24 atoms): 9 s on 4 vCPUs (AMD EPYC).", "VASP, LAK single point (24 atoms, 8 k-points, spin-polarised, light settings): 7.4 min on 4 vCPUs (AMD EPYC).", "VASP, LAK single point (24 atoms, 36 k-points): 4.8 min on 16 vCPUs (AMD EPYC).", "The learned potential PET-OMat, finite-difference Hessian to precondition DFT's relaxation (24 atoms): 10 s on 4 vCPUs (Intel Xeon).", "VASP, LAK relaxation (24 atoms, 8 k-points, 4 steps): 6.5 min on 16 vCPUs (AMD EPYC).", "VASP, LAK single point with band energies (24 atoms, 18 k-points, bands at 75 k-points): 15 min on 16 vCPUs (AMD EPYC).", "Together these used 7.5 vCPU-hours."]}}